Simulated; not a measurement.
{"material": "P2₁/c MoO₂(010) on C2/m Pt₃Si(11-1)", "family": "joints between two conductors", "design": {"substrate": "Pt3Si", "film": "MoO2", "fit": 1}, "method": "One abrupt interface between two stoichiometric slabs in vacuum, at 0 K, with the film strained to the substrate. Indices are on the axes of each space group's standard setting. Each crystal was relaxed beforehand in r²SCAN+rVV10 in VASP. The learned potential PET-MAD ranked its faces and endings, and with D3 chose the arrangement, and but for magnetic metals and some other magnets set the film's thinning and inner displacements and each slab's far face, which DFT holds as they are. r²SCAN+rVV10 in our DFT code (PAW, 480 eV, dipole correction) relaxed up to 6 Å on each side of the interface, and the same atoms of each slab alone, for up to three pairs of endings. The values are those of the pair with the highest work of separation less the cost of its two cuts, which is the potential's less what the bare slabs gain in DFT.", "check_against_measurements": {"summary": "The works were compared with published values for 30 pairs. The 6 pairs of solid elements, whose values rest on estimated surface energies, were 0.27 J/m² off (root mean square), but the 24 of a metal on a carbide, nitride or boride, mostly measured as liquid drops and then raised by 28% (the median by which the solid metals' calculated surface energies exceed their liquids' measured surface tensions), were 1.3 J/m² too high on average, and their differences hardly beat predicting none (1.15 against 1.26 J/m²). The work functions of 41 faces, nearly all of elements, were 0.31 eV off, and 0.11 eV too low on average. Works between other compounds, and the distance, are unchecked. About a fifth of the library was added after this comparison: most of its magnets, ordered alloys and semimetals, every crystal of over 24 atoms, and those with Pr, Nd or a noble gas.", "properties": {"work of separation": {"bar": "missed, with an error in a change of 1.18 J/m², against a bar of 0.45 and 1.44 for predicting no change", "least_change_taken_as_resolved": "1.45 J/m²"}, "contact potential": {"bar": "missed, with an error in a change of 0.41 eV, against a bar of 0.30 and 0.82 for predicting no change", "least_change_taken_as_resolved": "0.45 eV"}}}, "warnings": ["MoO₂ is taken to have no magnetic order, and so has no spin here, whether or not r²SCAN would give it a moment.", "Nothing tests how far the two crystals would react in time, or whether this interface could be grown. Other faces, endings or oxygen contents can give very different values."], "substrate": {"formula": "Pt3Si", "space_group": "C2/m", "lattice_lengths_A": [7.682, 7.844, 5.382], "face": "(11-1)", "cells_in_the_ending": 1, "outer_planes_before_relaxing": "Pt, Pt₂Si at 0.7 Å, Pt₂Si at 2.5 Å", "on_the_relaxed_bare_face": "each element's outermost atom lies at a depth of 0.0 Å for Pt and 0.3 Å for Si", "bare_work_function_eV": 5.38}, "film": {"formula": "MoO2", "space_group": "P2_1/c", "lattice_lengths_A": [5.534, 4.865, 5.636], "face": "(010)", "cells_in_the_ending": 1, "outer_planes_before_relaxing": "O₂, Mo₂ at 1.1 Å, O₂ at 2.1 Å, O₂ at 2.5 Å", "on_the_relaxed_bare_face": "each element's outermost atom lies at a depth of 0.0 Å for O and 1.3 Å for Mo", "note": "The lattice lengths are the unstrained crystal's, and the bare levels the strained film's.", "bare_work_function_eV": 6.13}, "fit": "1 cell of MoO₂(010) on 1 of Pt₃Si(11-1), with [100] along [1-10], in 26.7 Å² and 54 atoms; the film is strained by −0.1% and −0.8% in the plane and +0.6% along its normal", "values": {"work_of_separation_J_per_m2": 1.94, "shortest_distance_across_A": 1.66, "contact_potential_eV": 0.75}, "standard_errors": {"work_of_separation_J_per_m2": 0.04, "contact_potential_eV": 0.05}, "definitions": {"work_of_separation_J_per_m2": "The energy to part the interface into two relaxed slabs, with the film still strained.", "shortest_distance_across_A": "The shortest distance between an atom of the substrate and one of the film.", "contact_potential_eV": "The film's work function less the substrate's, on the bare faces that join.", "standard_errors": "Rough allowances for tied endings, a field in a slab, charge in r²SCAN's bands or a semimetal's gap on the k-mesh. They aren't statistical, and leave out the method's own error."}, "search": ["the learned potential PET-MAD, with D3's dispersion, relaxed 32 placings of 2 pairs of endings, and has a work of separation of 1.58 J/m² for this one", "Pt₃Si ends, before relaxing and in one cell of its face, in Pt, Pt₂Si at 0.7 Å, Pt₂Si at 2.5 Å", "MoO₂ ends, before relaxing and in one cell of its face, in O₂, Mo₂ at 1.1 Å, O₂ at 2.1 Å, O₂ at 2.5 Å"], "other_endings": ["in the same DFT with Pt₃Si ending in Pt₂Si, Pt at 0.8 Å, Pt at 2.0 Å, Pt₂Si at 2.7 Å, which ranks 0.04 J/m² behind: contact potential +0.66 eV and work of separation 2.02 J/m², with a bare work function of 5.47 eV for Pt₃Si and O–Si nearest across (its joined cell's furthest atom, of Pt, moved 0.71 Å)", "another pair of endings ties with the first, in this ranking or in the potential's alone, so its values could have come first"], "bonding": "shortest distance across 1.66 Å (O–Si, the film's atom first); contacts within 1.17 times their covalent radii and 0.7 Å of both atoms' shortest: O–Si 3.7 per nm² at 1.66 Å, O–Pt 3.7 per nm² at 2.07 Å, Mo–Pt 7.5 per nm² at 2.62–2.84 Å", "structure": {"cell_A": [[5.489, 0.0, 0.0], [2.684, 4.866, 0.0], [0.0, 0.0, 38.4]], "symbols": "Pt Pt Si Pt Pt Si Pt Pt Pt Pt Si Pt Pt Si Pt Pt Pt Pt Si Pt Pt Si Pt Pt O O Mo Mo O O O O Mo Mo O O O O Mo Mo O O O O Mo Mo O O O O Mo Mo O O", "substrate_atoms": 24, "positions_from_the_learned_potential_A": [[2.3, 0.44, 6.7], [7.79, 4.63, 6.91], [6.68, 2.48, 6.96], [4.26, 2.49, 7.15], [6.09, 3.84, 8.93], [3.75, 4.31, 8.76], [2.31, 1.59, 9.1], [5.02, 1.27, 9.6], [2.73, 3.64, 10.84], [5.39, 3.34, 11.46], [3.91, 0.58, 11.54], [1.54, 1.04, 11.65], [3.6, 2.23, 13.28], [6.72, 2.69, 13.4], [7.91, 4.79, 13.48], [5.12, 4.52, 14.09], [5.51, 1.99, 15.3], [2.68, 1.82, 15.74], [4.01, 3.8, 16.06], [7.11, 4.52, 16.24], [1.37, 0.52, 17.86], [3.71, 0.86, 18.18], [5.4, 2.83, 17.88], [2.7, 2.97, 18.25], [2.68, 4.5, 31.7], [1.68, 1.8, 31.41], [1.91, 3.41, 30.35], [0.58, 0.75, 30.26], [5.73, 2.57, 29.49], [4.34, 0.27, 29.41], [2.97, 2.68, 29.02], [1.72, 0.08, 28.94], [4.58, 3.13, 27.93], [3.27, 1.03, 27.86], [6.15, 4.07, 26.98], [4.9, 1.47, 26.87], [3.49, 3.92, 26.55], [2.05, 1.63, 26.46], [7.36, 3.47, 25.51], [0.52, 0.68, 25.43], [5.81, 2.53, 24.54], [4.34, 0.26, 24.46], [2.95, 2.69, 24.07], [1.71, 0.09, 23.97], [4.61, 3.11, 23.08], [3.28, 1.02, 23.01], [6.2, 4.06, 22.14], [4.98, 1.41, 22.07], [3.58, 3.87, 21.55], [2.12, 1.58, 21.45], [7.34, 3.44, 20.67], [0.46, 0.68, 20.57], [5.71, 2.58, 19.93], [4.13, 0.35, 19.73]], "relaxed_positions_A": [[2.3, 0.44, 6.7], [7.79, 4.63, 6.91], [6.68, 2.48, 6.96], [4.26, 2.49, 7.15], [6.09, 3.84, 8.93], [3.75, 4.31, 8.76], [2.31, 1.59, 9.1], [5.02, 1.27, 9.6], [2.73, 3.64, 10.84], [5.39, 3.34, 11.46], [3.91, 0.58, 11.54], [1.54, 1.04, 11.65], [3.6, 2.23, 13.28], [6.72, 2.69, 13.4], [7.91, 4.8, 13.48], [5.1, 4.51, 14.07], [5.53, 1.99, 15.32], [2.69, 1.78, 15.74], [4.01, 3.77, 16.04], [7.12, 4.51, 16.22], [1.37, 0.51, 17.86], [3.73, 0.84, 18.19], [5.44, 2.83, 17.9], [2.7, 2.96, 18.21], [2.71, 4.5, 31.69], [1.71, 1.81, 31.4], [1.94, 3.41, 30.34], [0.61, 0.75, 30.25], [5.76, 2.57, 29.48], [4.37, 0.27, 29.39], [3.01, 2.68, 29.0], [1.75, 0.08, 28.93], [4.61, 3.13, 27.91], [3.31, 1.03, 27.85], [6.18, 4.07, 26.97], [4.93, 1.47, 26.86], [3.52, 3.92, 26.53], [2.08, 1.63, 26.45], [7.39, 3.47, 25.49], [0.55, 0.68, 25.42], [5.83, 2.53, 24.53], [4.37, 0.26, 24.44], [2.98, 2.69, 24.05], [1.73, 0.1, 23.95], [4.64, 3.11, 23.05], [3.32, 1.03, 22.98], [6.22, 4.05, 22.14], [5.02, 1.43, 22.05], [3.61, 3.86, 21.54], [2.16, 1.59, 21.45], [7.37, 3.43, 20.66], [0.49, 0.66, 20.55], [5.74, 2.6, 19.93], [4.13, 0.36, 19.73]], "largest_force_eV_per_A": 0.057}, "run_times": ["structure search with the learned potential PET-MAD and D3 (54 atoms): 145 s on 16 vCPUs (Intel Xeon).", "r²SCAN+rVV10 relaxation of a slab in our DFT code, 5 runs (24 to 54 atoms): 98 to 358 s each on 16 vCPUs (AMD EPYC, Intel Xeon).", "r²SCAN+rVV10 single point of a slab in our DFT code, 5 runs (24 to 54 atoms): 23 to 111 s each on 16 vCPUs (AMD EPYC)."]}